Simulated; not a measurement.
{"material": "amorphous Si₅₇H₁₇C₁₅N₁₁ at 2.375 g/cm³", "family": "covalent amorphous films", "design": {"base": "Si", "second": "N", "second_percent": 11, "third": "H", "third_percent": 17, "fourth": "C", "fourth_percent": 15, "packing": 98}, "nominal_atomic_percent": {"C": 15.0, "H": 17.0, "N": 11.0, "Si": 57.0}, "method": "One cell of this glass, which learned potentials quenched from the melt and DFT then relaxed. One cell's values scatter about the glass's. Springs hindered gas molecules from forming while it was hot, and where there is Si they also hinder any O from bonding to C or H. The density is an input. So fast a quench leaves far more dangling bonds than a real film has, and the composition may really crystallise or unmix. VASP then calculated the cells in r²SCAN+rVV10 at one k-point, without spin. A cell counts as relaxed if no force is over 0.15 eV/Å. A learned potential proposes how the ions follow a strain or a field, and directions in which it slides are pinned. That can leave one cell's modulus a fifth too high. The moduli are Voigt's averages, an upper bound. Neighbours are counted within 0.4 Å of the sum of their covalent radii but not across four-membered rings, and their means are over the atoms other than hydrogen. The mean bond length averages each kind of bond's median, and leaves out bonds to hydrogen. The formation energy is from the elements' crystals and molecules, whose runs had their own cutoff and k-meshes, with no correction. The electrons' responses are plain r²SCAN's. The spectrum is of independent electrons on a finer mesh, with the empty bands raised by HSE06's shift. The index is at 633 nm, from ε∞ in a finite field, with that spectrum's dispersion. A defect's absorption can pull a cell's index below √ε∞.", "check_against_measurements": {"summary": "Against measurements on deposited films, at their measured densities, this method's mean error, and its root-mean-square error in a change, were: Young's modulus 15% high and 31% (9 cases, and 4 with no value); index 31% high and 76% (10 cases, and 7 with no value); dielectric constant κ 4% low and 23% (13 cases, and 1 with no value). Over amorphous materials of all sorts, they were 1% high and 2% for 50 bond lengths, and 1% high and 13% for 53 coordination numbers. The index did no better than predicting no change. No formation energy or thermal conductivity was compared.", "properties": {"Young's modulus": {"bar": "missed, with an error in a change of 31%, against a bar of 22% and 143% for predicting no change", "least_change_taken_as_resolved": "37%"}, "dielectric constant κ": {"bar": "missed, with an error in a change of 23%, against a bar of 15% and 40% for predicting no change", "least_change_taken_as_resolved": "27%"}, "mean bond length": {"bar": "missed, with an error in a change of 2.7% among films, against a bar of 2% and 22% for predicting no change", "least_change_taken_as_resolved": "4%"}, "mean coordination number": {"bar": "missed, with an error in a change of 13% (15% among films), against a bar of 10% and 69% for predicting no change", "least_change_taken_as_resolved": "17%"}}, "failed": {"refractive index": "an error in a change of 76%, against a bar of 3.5% and 18% for predicting no change"}}, "atoms_in_the_cell": {"C": 17, "H": 20, "N": 12, "Si": 65}, "density_g_per_cm3": 2.375, "youngs_modulus_gpa": 147.784, "mean_coordination": 3.84, "mean_bond_length_angstrom": 2.08, "formation_energy_ev_per_atom": -0.026, "pressure_gpa": 0.469, "static_dielectric_constant": 11.304, "refractive_index": 3.44, "bulk_modulus_gpa": 91.636, "shear_modulus_gpa": 60.015, "electronic_dielectric_constant": 9.14, "hse06_gap_between_levels_at_gamma_ev": 1.097, "failures": [], "structure_from_the_learned_potential": {"cubic_cell_side_angstrom": 11.575, "positions_angstrom": {"C": [[2.76, 8.792, 3.504], [2.639, 1.906, 5.754], [1.145, 0.66, 2.394], [11.412, 0.909, 5.221], [4.376, 4.089, 2.702], [3.114, 3.262, 3.057], [8.969, 7.634, 1.431], [9.34, 2.527, 3.753], [10.014, 0.433, 1.398], [0.043, 9.874, 3.378], [9.884, 3.607, 0.979], [3.889, 5.863, 4.57], [0.459, 3.917, 4.722], [9.136, 9.126, 1.764], [2.981, 5.087, 5.594], [0.499, 2.066, 2.351], [4.898, 4.912, 3.909]], "H": [[2.184, 0.607, 2.055], [2.039, 3.425, 0.56], [3.01, 8.952, 4.554], [3.388, 2.202, 3.01], [9.624, 9.616, 0.926], [4.573, 10.093, 1.941], [2.078, 5.694, 5.552], [7.907, 7.466, 1.177], [2.958, 9.722, 2.973], [1.901, 7.927, 9.73], [3.199, 6.267, 3.826], [1.0, 5.919, 11.321], [3.443, 8.047, 3.105], [7.141, 9.179, 4.32], [8.15, 9.603, 1.788], [3.902, 11.569, 0.592], [5.25, 10.192, 3.956], [9.915, 10.668, 10.62], [5.143, 3.325, 2.507], [0.812, 3.869, 10.487]], "N": [[5.85, 5.605, 0.268], [9.937, 5.414, 3.359], [0.847, 7.754, 1.599], [7.346, 6.663, 3.659], [11.096, 8.031, 10.713], [7.061, 3.85, 4.809], [9.456, 8.102, 4.252], [1.059, 5.09, 2.228], [3.291, 6.352, 0.834], [9.104, 11.095, 4.008], [0.635, 6.948, 4.304], [7.561, 4.48, 2.247]], "Si": [[3.008, 5.068, 7.575], [9.603, 7.763, 5.956], [6.457, 2.416, 0.125], [10.848, 2.101, 0.909], [8.076, 9.714, 8.501], [4.133, 7.812, 0.178], [0.512, 8.938, 0.344], [4.331, 4.941, 0.891], [4.167, 8.446, 7.253], [2.351, 3.491, 4.779], [8.402, 2.982, 5.358], [9.905, 9.778, 7.033], [5.097, 0.082, 3.983], [3.95, 0.673, 10.833], [5.538, 9.023, 1.604], [7.219, 4.555, 0.556], [11.184, 2.383, 4.017], [8.291, 1.825, 10.419], [2.954, 0.125, 5.158], [5.787, 0.303, 6.189], [5.709, 11.138, 9.777], [2.515, 11.086, 9.395], [1.643, 3.468, 1.98], [5.504, 3.996, 5.556], [3.389, 2.959, 8.637], [0.922, 1.721, 6.601], [0.565, 9.197, 7.357], [6.729, 5.079, 3.604], [8.317, 6.347, 7.394], [8.995, 6.851, 3.161], [1.429, 1.468, 8.831], [9.193, 3.992, 2.57], [1.546, 6.26, 1.072], [8.84, 0.846, 2.874], [9.666, 7.122, 11.271], [7.624, 0.45, 8.79], [11.547, 10.89, 1.718], [4.883, 7.28, 5.381], [9.358, 4.2, 7.16], [6.789, 10.642, 0.312], [0.38, 7.694, 9.2], [0.272, 7.239, 6.016], [0.048, 2.604, 10.281], [6.086, 5.89, 6.854], [9.804, 9.584, 3.468], [2.479, 9.166, 10.722], [5.856, 9.979, 7.682], [2.677, 10.27, 7.204], [7.914, 1.081, 6.561], [4.596, 6.471, 8.501], [6.554, 0.8, 1.977], [0.006, 3.92, 6.578], [9.38, 4.768, 11.239], [0.099, 5.412, 3.647], [0.913, 11.372, 4.103], [9.021, 11.494, 11.486], [1.016, 8.294, 3.249], [4.315, 2.997, 10.859], [9.752, 11.575, 5.571], [9.616, 3.413, 9.373], [6.326, 8.085, 3.749], [4.343, 2.156, 6.641], [5.795, 6.788, 10.5], [7.99, 7.53, 9.582], [0.809, 5.789, 7.78]]}}, "structure_relaxed_by_dft": {"cubic_cell_side_angstrom": 11.575, "positions_angstrom": {"C": [[2.773, 8.79, 3.467], [2.636, 1.907, 5.77], [1.148, 0.674, 2.408], [11.409, 0.924, 5.241], [4.385, 4.092, 2.709], [3.125, 3.261, 3.054], [8.955, 7.643, 1.425], [9.337, 2.522, 3.759], [10.03, 0.425, 1.401], [0.043, 9.876, 3.377], [9.891, 3.624, 0.989], [3.877, 5.865, 4.588], [0.46, 3.928, 4.738], [9.14, 9.131, 1.777], [2.979, 5.079, 5.614], [0.499, 2.081, 2.363], [4.889, 4.902, 3.928]], "H": [[2.199, 0.629, 2.095], [2.012, 3.491, 0.558], [3.041, 8.948, 4.517], [3.394, 2.196, 3.016], [9.673, 9.617, 0.962], [4.595, 10.124, 1.935], [2.056, 5.664, 5.588], [7.882, 7.501, 1.177], [2.952, 9.727, 2.933], [1.97, 7.833, 9.702], [3.182, 6.256, 3.837], [0.935, 5.879, 11.328], [3.453, 8.048, 3.045], [7.138, 9.226, 4.262], [8.158, 9.623, 1.801], [3.824, 11.465, 0.616], [5.205, 10.133, 3.965], [9.96, 10.684, 10.594], [5.17, 3.343, 2.495], [0.877, 3.868, 10.447]], "N": [[5.836, 5.582, 0.231], [9.933, 5.418, 3.384], [0.831, 7.759, 1.587], [7.332, 6.686, 3.649], [11.089, 8.019, 10.715], [7.064, 3.848, 4.786], [9.445, 8.103, 4.262], [1.063, 5.103, 2.256], [3.256, 6.342, 0.793], [9.117, 11.103, 4.016], [0.64, 6.958, 4.312], [7.565, 4.513, 2.247]], "Si": [[3.028, 5.04, 7.604], [9.595, 7.779, 5.97], [6.472, 2.417, 0.133], [10.847, 2.116, 0.928], [8.084, 9.737, 8.534], [4.11, 7.805, 0.164], [0.501, 8.93, 0.328], [4.316, 4.93, 0.882], [4.199, 8.447, 7.222], [2.359, 3.492, 4.776], [8.401, 2.992, 5.37], [9.9, 9.797, 7.046], [5.099, 0.034, 3.989], [3.891, 0.61, 10.876], [5.532, 9.033, 1.578], [7.223, 4.554, 0.551], [11.178, 2.403, 4.024], [8.333, 1.843, 10.447], [2.946, 0.148, 5.112], [5.808, 0.303, 6.201], [5.704, 11.164, 9.802], [2.512, 11.075, 9.352], [1.643, 3.479, 1.988], [5.513, 3.971, 5.553], [3.379, 2.911, 8.668], [0.913, 1.728, 6.624], [0.582, 9.206, 7.339], [6.725, 5.09, 3.606], [8.317, 6.355, 7.39], [8.991, 6.849, 3.151], [1.372, 1.423, 8.85], [9.189, 3.997, 2.58], [1.513, 6.247, 1.061], [8.853, 0.85, 2.874], [9.634, 7.112, 11.266], [7.608, 0.497, 8.825], [11.564, 10.908, 1.721], [4.902, 7.274, 5.353], [9.355, 4.207, 7.168], [6.828, 10.624, 0.275], [0.379, 7.711, 9.215], [0.277, 7.254, 6.022], [0.062, 2.62, 10.308], [6.096, 5.877, 6.825], [9.807, 9.586, 3.481], [2.447, 9.128, 10.647], [5.861, 9.982, 7.713], [2.718, 10.278, 7.149], [7.916, 1.101, 6.582], [4.618, 6.464, 8.47], [6.581, 0.796, 1.962], [11.573, 3.928, 6.605], [9.387, 4.782, 11.252], [0.091, 5.413, 3.667], [0.899, 11.378, 4.114], [9.05, 11.488, 11.474], [1.017, 8.301, 3.241], [4.309, 2.938, 10.888], [9.744, 0.019, 5.586], [9.629, 3.436, 9.392], [6.328, 8.109, 3.716], [4.348, 2.148, 6.668], [5.765, 6.786, 10.484], [7.968, 7.54, 9.579], [0.838, 5.79, 7.774]]}}, "run_times": ["melt and quenches on learned NEPs in LAMMPS, and an anneal on PET-MAD-S 1.6, 6 runs (114 to 116 atoms): 5,305 to 7,569 s each on 4 vCPUs (AMD EPYC).", "r²SCAN+rVV10 relaxation in VASP, 4 runs (114 atoms): 320 to 783 s each on 16 vCPUs (AMD EPYC, Intel Xeon).", "r²SCAN response to a field in VASP, 3 runs (114 atoms): 1,252 to 2,018 s each on 16 vCPUs (AMD EPYC).", "r²SCAN+rVV10 force constants in VASP, 3 runs (114 atoms): 617 to 1,367 s each on 16 vCPUs (AMD EPYC, Intel Xeon).", "r²SCAN+rVV10 elastic constants in VASP, 4 runs (114 atoms): 878 to 1,702 s each on 16 vCPUs (AMD EPYC, Intel Xeon).", "HSE06 levels in VASP, 3 runs (114 atoms): 95 to 151 s each on 16 vCPUs (AMD EPYC, Intel Xeon).", "r²SCAN optical spectrum in VASP, 3 runs (114 atoms): 456 to 468 s each on 16 vCPUs (AMD EPYC, Intel Xeon)."]}